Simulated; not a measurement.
{"material": "amorphous Sb₅₃Se₄₇", "nominal_atomic_percent": {"Sb": 53.0, "Se": 47.0}, "how_its_cells_were_made": "A learned potential (a NEP) cooled 6 melts of about 100 atoms (starting temperature 1200 K) at 0.7 K/ps, under 0.3 GPa, and another, PET-MAD, annealed them. VASP, in r²SCAN+rVV10 without spin, then relaxed each glass's atoms and volume at 0 K. The melts were cooled under a load, which was chosen to bring six trial glasses near their measured densities. So fast a quench leaves more disorder than a real glass has, and the composition may really crystallise or unmix.", "cell": "Number 2 of 6. One cell's values scatter about the glass's.", "atoms_in_the_cell": {"Sb": 54, "Se": 48}, "structure": {"method": "A learned potential's quench, last relaxed in r²SCAN+rVV10 by our DFT code.", "cubic_cell_side_angstrom": 14.484, "positions_angstrom": {"Sb": [[6.88, 0.03, 7.45], [4.64, 3.38, 6.73], [14.38, 3.75, 1.86], [3.02, 10.18, 0.84], [3.81, 12.0, 2.98], [11.69, 6.35, 0.77], [9.77, 0.51, 0.46], [3.08, 2.12, 1.28], [1.93, 6.82, 5.95], [12.1, 12.64, 0.74], [1.35, 11.3, 4.51], [6.65, 2.09, 13.62], [8.35, 13.74, 3.84], [12.23, 9.93, 12.78], [14.17, 3.82, 12.33], [12.45, 13.71, 4.3], [8.44, 10.38, 1.63], [2.47, 0.71, 13.26], [12.02, 8.49, 5.52], [11.18, 1.29, 12.45], [13.22, 9.95, 1.06], [8.82, 6.05, 7.77], [2.79, 11.79, 11.58], [10.16, 2.5, 8.72], [5.62, 0.9, 1.53], [7.1, 2.59, 3.28], [5.13, 5.06, 10.5], [11.13, 5.15, 9.33], [6.32, 12.28, 0.73], [5.79, 5.13, 2.75], [6.66, 11.89, 10.3], [1.06, 4.43, 9.13], [0.03, 12.01, 8.26], [3.72, 0.93, 9.64], [5.69, 10.11, 4.14], [9.53, 8.84, 10.1], [0.82, 3.01, 4.49], [13.0, 7.99, 8.25], [13.47, 12.93, 12.65], [10.61, 11.76, 7.25], [0.27, 13.25, 2.61], [13.71, 0.79, 6.43], [2.26, 0.67, 3.61], [11.91, 10.45, 9.48], [3.18, 5.0, 13.68], [8.37, 7.54, 4.2], [2.23, 8.02, 10.14], [6.69, 8.28, 0.37], [1.4, 6.22, 1.9], [5.69, 8.33, 7.95], [9.88, 11.39, 13.79], [7.96, 13.48, 13.13], [9.54, 4.96, 11.76], [10.41, 2.7, 4.46]], "Se": [[9.74, 9.39, 6.39], [10.33, 12.09, 3.47], [13.76, 2.67, 10.02], [2.74, 3.19, 11.84], [5.86, 2.4, 9.04], [4.33, 9.62, 9.74], [10.94, 7.78, 12.23], [12.7, 14.01, 8.43], [8.36, 3.57, 7.11], [7.08, 12.41, 5.66], [12.14, 2.92, 6.45], [4.72, 13.3, 8.35], [5.09, 10.42, 13.69], [4.76, 14.43, 12.34], [5.73, 4.6, 14.05], [11.22, 8.68, 2.11], [4.14, 9.55, 6.08], [7.5, 10.35, 8.35], [3.97, 7.01, 12.19], [0.88, 8.99, 7.65], [10.38, 6.2, 5.25], [0.02, 6.13, 10.93], [13.63, 0.99, 13.53], [11.67, 4.0, 13.28], [11.98, 1.38, 2.82], [1.71, 13.01, 6.45], [6.46, 6.08, 5.2], [2.95, 4.55, 4.48], [14.43, 5.37, 6.88], [14.17, 6.98, 0.05], [8.76, 2.96, 0.55], [8.47, 13.6, 9.42], [9.65, 0.51, 5.71], [12.34, 5.0, 2.89], [8.06, 10.04, 11.86], [5.34, 1.48, 5.0], [0.51, 7.68, 3.89], [7.27, 6.46, 10.16], [3.84, 5.97, 8.41], [11.16, 13.25, 11.44], [8.69, 2.62, 11.06], [1.05, 9.83, 11.68], [1.36, 13.53, 10.25], [2.52, 2.02, 7.4], [8.09, 6.21, 1.87], [1.9, 12.44, 14.03], [12.88, 11.27, 5.94], [4.82, 8.25, 2.21]]}}, "density": {"method": "The volume that VASP's r²SCAN+rVV10 gave after the learned potential's quench.", "known_error": "It was about 4% under the measured density in 32 chalcogenide glasses and films.", "g_per_cm3": 5.66}, "thermal_conductivity": {"method": "Calculated by the harmonic theory of Allen and Feldman, in r²SCAN+rVV10 without spin, by our plane-wave PAW DFT code. That relaxed the cell's atoms again at its volume, to 0.003 eV/Å, and found its force constants by perturbation theory, at 300 eV and Γ. They were interpolated to 4×4×4 wavevectors. The long-ranged forces of the Born charges are left out in this cell, where the filled and empty levels at that k-point, which may be a defect's, lie within 0.5 eV, and the levels there are smeared by 0.05 eV. A mode's diffusivity sums its couplings to the others by the heat flux, and we gave that sum's delta function a Gaussian's standard deviation of 0.32 meV, which is four spacings of the lower half of the modes. The modes have Bose–Einstein statistics, and the structure is frozen at every temperature. Anharmonicity, the long free paths of sound waves, any electrons' heat and a film's interfaces are left out.", "known_error": "It usually reads low, and it failed its check on changes. For about 35 chalcogenide glasses and films at room temperature, it gave a median of about 0.75 of the measured value, and 0.6 to 1.15 for eight in ten. Most bulk selenides read about 0.7, as did Ge₂Sb₂Te₅, the best-measured film, while one laboratory's films and two Te-rich glasses mostly read high. It followed the changes among bulk Ge–Ga–Se glasses, but among like tellurides it did worse than assuming none. Other temperatures are unchecked, and many such glasses soften or crystallise below 600 K.", "at_300_k_w_per_m_k": 0.193, "along_x_y_and_z_at_300_k_w_per_m_k": [0.181, 0.21, 0.189], "by_temperature_w_per_m_k": {"100 K": 0.176, "150 K": 0.186, "200 K": 0.19, "250 K": 0.192, "300 K": 0.193, "400 K": 0.195, "500 K": 0.195, "600 K": 0.195}}, "run_times": ["r²SCAN+rVV10 relaxation, perturbation theory and Allen–Feldman sums in our DFT code (102 atoms): 1,036 s on 16 vCPUs (AMD EPYC)."]}